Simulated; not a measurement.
{"formula": "BaPdPtIn5", "space_group": "Imm2", "property": "Bader charges", "method": {"name": "r²SCAN, with Bader's analysis of the density", "program": "our DFT code", "known_error": "In our tests on over 100 crystals, our DFT code's and VASP's mean charges of an element differed by 0.01 e in the median, and by about 0.3 e at most, in perchlorates, where our DFT code's match a calculation with all the electrons."}, "notes": ["Sites are numbered by element in the order of the structure's list, and are given only where an element's atoms differ by 0.05 e or more.", "A Bader charge is not an oxidation state: in a salt it's usually smaller, and in an alloy it also counts how the atoms share the space.", "Our own script averages the atoms' charges, and gives any maximum of the density on a bond between two like atoms of a non-metal or metalloid to those atoms.", "Electrons between the atoms, as in an electride, count as an atom's unless the density has a maximum there.", "The values leave out spin–orbit coupling."], "structure": {"cell": {"a": 4.481, "b": 7.949, "c": 10.988}, "sites": [["Ba", "2a", 0, 0, 0], ["Pd", "2b", 0, 0.5, 0.2342], ["Pt", "2b", 0, 0.5, 0.7594], ["In", "2b", 0, 0.5, 0.9981], ["In", "4d", 0, 0.1943, 0.3408], ["In", "4d", 0, 0.1933, 0.6517]], "relaxed_in": "r²SCAN", "starting_structure": "a calculated one from the Open Quantum Materials Database"}, "values": {"mean_charges_e": {"Ba": 1.29, "Pd": -0.97, "Pt": -1.37, "In": 0.21}, "charges_of_unlike_sites_e": {"In1": 0.25, "In2": 0.21, "In3": 0.19}, "mean_basin_volumes_Å3": {"Ba": 28.3, "Pd": 23.6, "Pt": 26.8, "In": 23.4}}, "ground_state": {"method": "r²SCAN", "program": "our DFT code", "energy_above_hull_meV_per_atom": 1, "magnetic_order": "none"}, "run_times": {"this_property": ["Our DFT code, r²SCAN single point with Bader charges (8 atoms, 540 k-points): 49 s on 4 vCPUs (AMD EPYC)."]}}